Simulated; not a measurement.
{"formula": "Hf3TiRu2", "space_group": "P4/mmm", "property": "electric field gradients and quadrupole couplings", "method": {"name": "r²SCAN", "program": "dft", "known_error": "In our tests on 74 crystals, none a known magnet or with a U, 83 quadrupole couplings lay typically 10% from the measured ones, but small ones can be far off, and in four salts with nearly degenerate d orbitals Fe's Mössbauer splittings were mostly 1.6 to 3 times too large."}, "notes": ["The gradients are for atoms at rest. Vzz is the tensor's principal value of largest size. A coupling is the size of eQVzz/h, for the isotope's tabulated quadrupole moment Q (Stone, IAEA, INDC(NDS)-0833, 2021). A site's number counts its element's sites in the structure's order.", "Spin–orbit coupling is left out, which can move the gradients at and beside Hf. In our tests it moved some heavy elements' by next to nothing, and Bi's in Bi₂Se₃ by over half.", "The gradients are those of the magnetic state, whose order, uneven filling of the orbitals or slight distortion can give a site a gradient or an asymmetry that the structure's symmetry forbids. Where it makes a site's atoms differ, the largest is given. An NQR line leaves out the hyperfine field of that order, which would split it.", "The remaining notes are on the crystal's structure and ground state.", "r²SCAN can give a metal moments that are too large, or that the real one lacks, and can choose the wrong order."], "caution": "Some of these results are doubtful; see the notes after them.", "structure": {"cell": {"a": 3.247, "c": 10.168}, "sites": [["Hf", "1a", 0, 0, 0], ["Hf", "2g", 0, 0, 0.3164], ["Ti", "1d", 0.5, 0.5, 0.5], ["Ru", "2h", 0.5, 0.5, 0.1584]], "relaxed_in": "r²SCAN", "starting_structure": "a calculated one from the Alexandria database"}, "values": {"sites": {"Hf1": {"Vzz_1e21_V_per_m2": 0.25, "asymmetry": 0.0, "isotope": "177Hf", "quadrupole_coupling_size_MHz": 20.0, "highest_NQR_line_MHz": 4.28}, "Hf2": {"Vzz_1e21_V_per_m2": -3.45, "asymmetry": 0.0, "isotope": "177Hf", "quadrupole_coupling_size_MHz": 281, "highest_NQR_line_MHz": 60.3}, "Ti": {"Vzz_1e21_V_per_m2": 3.53, "asymmetry": 0.0, "Vzz_axis": "along c", "isotope": "49Ti", "quadrupole_coupling_size_MHz": 21.1, "highest_NQR_line_MHz": 4.52}, "Ru": {"Vzz_1e21_V_per_m2": -2.53, "asymmetry": 0.0, "isotope": "101Ru", "quadrupole_coupling_size_MHz": 28.2, "highest_NQR_line_MHz": 8.46}}}, "ground_state": {"method": "r²SCAN", "program": "dft", "energy_above_hull_meV_per_atom": 31, "magnetic_order": "antiferromagnetic"}, "notes_on_the_results": {"notes": ["At Hf1, Hf2 and Ru, a coarser mesh of k-points may change the gradient by up to a quarter, or by 0.04 × 10²¹ V/m² where it is small."]}, "run_times": {"this_property": ["r²SCAN single point with electric field gradients, 2 runs (12 atoms, spin-polarised): 34 s (512 k-points) and 52 s (1,125 k-points) on 16 vCPUs (AMD EPYC)."]}}